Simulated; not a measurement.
{"material": "amorphous Ga₀.₉B₀.₁O₁.₅ on GaN", "family": "amorphous insulators on GaN and silicon carbide", "design": {"channel": "GaN", "host": "Ga", "guest": "B", "share": 0.1, "nitrogen": 0}, "what": "one cell of amorphous Ga₀.₉B₀.₁O₁.₅", "formula": "Ga45B5O75", "method": "Quenched from the melt with the learned potential PET-MAD, which also gave the vibrations, and relaxed with its cell in r²SCAN (our DFT code). The gap with vibrations is from one snapshot, so its difference from the gap at rest is noisy. A gap is at Γ. It passes over one filled level for every 20 anions, and up to as many empty ones that are spread over fewer than ten atoms. The optical permittivity is from r²SCAN in VASP.", "check_against_measurements": {"summary": "Barriers for holes were compared with 18 photoemission values from three groups, mostly of simple oxides on GaN. A change of insulator within one group's values was 0.63 eV off, against 1.03 eV for predicting no change, but among the metal oxides alone it was hardly better than predicting no change. Barriers for electrons failed the same check (1.6 eV off, no better than no change), and oxynitrides, the interface's own dipole and the other properties are unchecked.", "properties": {"barrier for holes": {"bar": "missed, with an error in a change of 0.63 eV, where 0.5 was allowed and predicting no change gives 1.03", "least_change_taken_as_resolved": "0.65 eV"}}, "failed": {"barrier for electrons": "an error in a change of 1.63 eV, against a bar of 0.50 and 1.60 for predicting no change"}}, "known_limit": "Against 12 measured cases on GaN and SiC, ten of this method's conduction edges were within about 0.8 eV, as often high as low. MgO's was about 3 eV too low, and that of an oxide of Al and Ti 1.5 eV too high. So a change in the barrier for electrons between insulators was no better than predicting none.", "caveats": ["By our own rule, a cell is partly crystallised if its cations' strongest Bragg peak is over half a perfect crystal's. Glassy ones have 0.15 to 0.4 of it, and some lie between.", "The hybrid's gaps of these glasses can miss those of real films by about 2 eV either way. Silica's is 9.9 eV against a measured 8.9 (Afanas'ev and Stesmans, 2000), and MgO's barriers on GaN are 2.3 eV for holes and 0.1 for electrons, against a measured 1.2 and 2.8 (Supardan and colleagues, 2019)."], "quench_ps": 14.7, "partly_crystallised": false, "density_g_cm3": 4.902, "optical_permittivity_zz": 3.393, "gap_ev": {"r2scan": 2.728, "hse06": 3.897, "dielectric_dependent_pbe0": 5.091, "dielectric_dependent_pbe0_with_vibrations": 4.864}, "cations": {"B": {"anions_around": 3.0, "median_bond_angstrom": 1.386}, "Ga": {"anions_around": 4.644, "median_bond_angstrom": 1.903}}, "largest_force_left_ev_angstrom": 0.035, "structure_from_learned_potential": {"lattice_angstrom": [[11.43, 0.0, 0.0], [0.0, 11.43, 0.0], [0.0, 0.0, 11.43]], "sites_fractional": [["O", 0.3031, 0.6976, 0.2485], ["O", 0.3359, 0.7318, 0.4794], ["O", 0.6996, 0.5375, 0.2018], ["O", 0.3049, 0.9297, 0.8522], ["Ga", 0.7004, 0.2996, 0.6573], ["O", 0.4067, 0.3385, 0.5257], ["Ga", 0.7115, 0.6932, 0.8388], ["O", 0.2753, 0.5109, 0.0683], ["B", 0.5636, 0.1837, 0.3186], ["O", 0.2085, 0.864, 0.5839], ["O", 0.8296, 0.4152, 0.6301], ["O", 0.8659, 0.9095, 0.0057], ["Ga", 0.3266, 0.385, 0.6843], ["O", 0.5679, 0.9741, 0.8894], ["Ga", 0.2897, 0.9843, 0.0063], ["O", 0.1148, 0.3524, 0.0186], ["Ga", 0.1799, 0.4073, 0.1614], ["B", 0.1871, 0.6714, 0.8745], ["Ga", 0.2225, 0.279, 0.9081], ["Ga", 0.4883, 0.4826, 0.522], ["Ga", 0.3242, 0.6679, 0.0792], ["Ga", 0.7604, 0.8278, 0.0932], ["Ga", 0.0506, 0.1742, 0.0975], ["Ga", 0.5369, 0.5638, 0.2383], ["O", 0.9828, 0.2497, 0.7025], ["Ga", 0.9661, 0.721, 0.4329], ["Ga", 0.7688, 0.5423, 0.0487], ["O", 0.3125, 0.332, 0.2154], ["B", 0.3063, 0.7861, 0.5794], ["O", 0.0093, 0.3578, 0.4455], ["O", 0.6936, 0.1366, 0.0471], ["Ga", 0.5733, 0.0252, 0.0375], ["O", 0.3479, 0.2218, 0.7145], ["O", 0.2049, 0.1041, 0.0913], ["Ga", 0.6768, 0.0126, 0.7541], ["O", 0.3108, 0.8442, 0.0923], ["Ga", 0.6123, 0.4154, 0.883], ["Ga", 0.4656, 0.1177, 0.6595], ["O", 0.3681, 0.082, 0.5372], ["O", 0.0382, 0.9475, 0.7806], ["O", 0.7966, 0.3726, 0.0527], ["O", 0.4784, 0.9168, 0.3189], ["Ga", 0.083, 0.2345, 0.3641], ["Ga", 0.8889, 0.888, 0.841], ["O", 0.0211, 0.0915, 0.3983], ["O", 0.1002, 0.6376, 0.4571], ["O", 0.5759, 0.701, 0.3213], ["O", 0.9414, 0.1937, 0.9741], ["O", 0.5367, 0.7255, 0.8264], ["O", 0.7399, 0.6604, 0.6767], ["O", 0.1348, 0.0805, 0.5992], ["Ga", 0.2496, 0.1945, 0.5707], ["Ga", 0.6459, 0.8875, 0.3067], ["O", 0.156, 0.1461, 0.8602], ["O", 0.2156, 0.4105, 0.8132], ["O", 0.4745, 0.5944, 0.0946], ["O", 0.6158, 0.1631, 0.6828], ["O", 0.961, 0.4318, 0.8581], ["O", 0.565, 0.3727, 0.0374], ["Ga", 0.4139, 0.4429, 0.0172], ["O", 0.7694, 0.002, 0.3479], ["Ga", 0.1305, 0.9698, 0.4635], ["Ga", 0.3477, 0.1943, 0.1338], ["Ga", 0.1861, 0.8789, 0.7479], ["O", 0.5199, 0.9657, 0.6797], ["Ga", 0.7256, 0.0779, 0.4841], ["O", 0.5785, 0.6197, 0.5148], ["O", 0.0417, 0.5295, 0.6514], ["B", 0.5955, 0.7091, 0.4408], ["O", 0.9402, 0.0655, 0.1587], ["O", 0.1782, 0.3513, 0.6057], ["O", 0.2354, 0.2256, 0.4097], ["O", 0.7781, 0.7973, 0.252], ["O", 0.4622, 0.4733, 0.8579], ["O", 0.1446, 0.7202, 0.7706], ["O", 0.4756, 0.4675, 0.3514], ["Ga", 0.9154, 0.3007, 0.5601], ["O", 0.4209, 0.0622, 0.0692], ["Ga", 0.2446, 0.6386, 0.3835], ["Ga", 0.7361, 0.5393, 0.576], ["Ga", 0.8394, 0.0708, 0.0039], ["Ga", 0.3445, 0.354, 0.3745], ["O", 0.9364, 0.5483, 0.0921], ["O", 0.6547, 0.8099, 0.4715], ["O", 0.3824, 0.5322, 0.6486], ["Ga", 0.0686, 0.3924, 0.7373], ["Ga", 0.4649, 0.8726, 0.7977], ["O", 0.9289, 0.7709, 0.5872], ["Ga", 0.0445, 0.4961, 0.9787], ["O", 0.941, 0.6521, 0.2708], ["O", 0.5794, 0.1177, 0.4192], ["Ga", 0.9867, 0.6732, 0.7083], ["O", 0.0714, 0.2826, 0.2157], ["O", 0.7195, 0.532, 0.8898], ["O", 0.6142, 0.4284, 0.6113], ["Ga", 0.4071, 0.0448, 0.39], ["Ga", 0.8576, 0.3181, 0.9093], ["O", 0.4466, 0.168, 0.2803], ["Ga", 0.3376, 0.8556, 0.257], ["O", 0.9069, 0.7229, 0.8357], ["O", 0.758, 0.9781, 0.6026], ["Ga", 0.9264, 0.9952, 0.304], ["O", 0.7184, 0.3051, 0.8256], ["O", 0.2586, 0.9671, 0.3505], ["Ga", 0.4204, 0.6246, 0.7782], ["O", 0.7362, 0.851, 0.7757], ["Ga", 0.7772, 0.6413, 0.296], ["O", 0.3062, 0.6724, 0.8982], ["O", 0.8205, 0.0504, 0.835], ["O", 0.3558, 0.285, 0.9944], ["Ga", 0.6764, 0.2847, 0.1151], ["O", 0.0139, 0.8733, 0.3815], ["O", 0.6438, 0.2507, 0.2665], ["Ga", 0.7624, 0.812, 0.6094], ["B", 0.9953, 0.577, 0.1965], ["O", 0.2429, 0.4797, 0.4082], ["O", 0.112, 0.6357, 0.9568], ["O", 0.1013, 0.5343, 0.2203], ["Ga", 0.0556, 0.1075, 0.7437], ["O", 0.784, 0.2189, 0.5295], ["O", 0.3616, 0.773, 0.6859], ["O", 0.7313, 0.7002, 0.0104], ["O", 0.6334, 0.9179, 0.1395], ["O", 0.8168, 0.6121, 0.4478], ["Ga", 0.1103, 0.4772, 0.506]]}, "structure_after_r2scan": {"lattice_angstrom": [[11.404, 0.171, -0.032], [0.171, 11.366, 0.078], [-0.032, 0.078, 11.479]], "sites_fractional": [["O", 0.3022, 0.6991, 0.2474], ["O", 0.3308, 0.7258, 0.4773], ["O", 0.6976, 0.5336, 0.2021], ["O", 0.3104, 0.9281, 0.8512], ["Ga", 0.7016, 0.2979, 0.6589], ["O", 0.4086, 0.3413, 0.5258], ["Ga", 0.7109, 0.6938, 0.8399], ["O", 0.278, 0.5133, 0.0707], ["B", 0.5635, 0.1804, 0.3178], ["O", 0.1994, 0.8604, 0.5783], ["O", 0.8308, 0.4106, 0.6338], ["O", 0.871, 0.9062, 0.0087], ["Ga", 0.3244, 0.3845, 0.6802], ["O", 0.5731, 0.9762, 0.8898], ["Ga", 0.2881, 0.991, 0.0009], ["O", 0.1173, 0.3541, 0.0184], ["Ga", 0.1815, 0.4103, 0.1603], ["B", 0.1855, 0.6687, 0.8747], ["Ga", 0.2258, 0.2786, 0.9092], ["Ga", 0.4863, 0.487, 0.5224], ["Ga", 0.3227, 0.6718, 0.0789], ["Ga", 0.7631, 0.8277, 0.0948], ["Ga", 0.0513, 0.1797, 0.0985], ["Ga", 0.5342, 0.5642, 0.2384], ["O", 0.9881, 0.2473, 0.708], ["Ga", 0.96, 0.7223, 0.4297], ["Ga", 0.7666, 0.5417, 0.0514], ["O", 0.3132, 0.3315, 0.2177], ["B", 0.2994, 0.7821, 0.5742], ["O", 0.0058, 0.357, 0.4469], ["O", 0.697, 0.1375, 0.045], ["Ga", 0.5758, 0.0296, 0.0355], ["O", 0.3474, 0.2203, 0.7116], ["O", 0.2061, 0.1087, 0.0944], ["Ga", 0.6797, 0.0133, 0.7553], ["O", 0.3073, 0.8488, 0.0903], ["Ga", 0.6133, 0.4171, 0.8835], ["Ga", 0.4672, 0.117, 0.6572], ["O", 0.3695, 0.0799, 0.5364], ["O", 0.0467, 0.9429, 0.7856], ["O", 0.8, 0.3701, 0.0541], ["O", 0.4773, 0.9145, 0.317], ["Ga", 0.0829, 0.2366, 0.363], ["Ga", 0.8931, 0.8851, 0.8437], ["O", 0.021, 0.0933, 0.3964], ["O", 0.0965, 0.6383, 0.4551], ["O", 0.5832, 0.6956, 0.3234], ["O", 0.9468, 0.192, 0.9696], ["O", 0.5354, 0.7254, 0.8242], ["O", 0.7393, 0.6598, 0.6787], ["O", 0.1335, 0.0807, 0.5996], ["Ga", 0.247, 0.192, 0.5709], ["Ga", 0.6472, 0.891, 0.3067], ["O", 0.1689, 0.1401, 0.8645], ["O", 0.2146, 0.4087, 0.811], ["O", 0.4752, 0.6, 0.0945], ["O", 0.6152, 0.1645, 0.6866], ["O", 0.9601, 0.4339, 0.8579], ["O", 0.5678, 0.3747, 0.0377], ["Ga", 0.4153, 0.4451, 0.0166], ["O", 0.7713, 0.0034, 0.3473], ["Ga", 0.1278, 0.9686, 0.462], ["Ga", 0.3492, 0.1945, 0.1345], ["Ga", 0.1956, 0.8699, 0.7458], ["O", 0.5225, 0.9639, 0.6807], ["Ga", 0.7283, 0.0784, 0.4834], ["O", 0.5698, 0.6272, 0.5215], ["O", 0.037, 0.5292, 0.6482], ["B", 0.5937, 0.7111, 0.4432], ["O", 0.9415, 0.0697, 0.1575], ["O", 0.1769, 0.3516, 0.6043], ["O", 0.2358, 0.2265, 0.4105], ["O", 0.7773, 0.7956, 0.254], ["O", 0.4626, 0.4773, 0.8592], ["O", 0.1437, 0.7138, 0.7682], ["O", 0.4725, 0.4711, 0.3527], ["Ga", 0.9183, 0.2952, 0.5637], ["O", 0.4213, 0.063, 0.0638], ["Ga", 0.2396, 0.6377, 0.3791], ["Ga", 0.7366, 0.5383, 0.5797], ["Ga", 0.845, 0.0699, 0.0034], ["Ga", 0.3445, 0.3547, 0.3757], ["O", 0.9345, 0.5492, 0.0924], ["O", 0.652, 0.8125, 0.4704], ["O", 0.3803, 0.5324, 0.6501], ["Ga", 0.067, 0.393, 0.7368], ["Ga", 0.4701, 0.8773, 0.8032], ["O", 0.9243, 0.7714, 0.5834], ["Ga", 0.0408, 0.4988, 0.9774], ["O", 0.9341, 0.645, 0.2741], ["O", 0.5799, 0.1169, 0.4206], ["Ga", 0.9862, 0.6741, 0.7052], ["O", 0.0694, 0.2877, 0.2156], ["O", 0.7196, 0.5322, 0.8925], ["O", 0.615, 0.4295, 0.61], ["Ga", 0.4039, 0.0424, 0.3894], ["Ga", 0.8591, 0.3197, 0.9087], ["O", 0.448, 0.1625, 0.2777], ["Ga", 0.3356, 0.8578, 0.2537], ["O", 0.9105, 0.7198, 0.8355], ["O", 0.7571, 0.9779, 0.6032], ["Ga", 0.9275, 0.9985, 0.3018], ["O", 0.7199, 0.3052, 0.8261], ["O", 0.2567, 0.9672, 0.3502], ["Ga", 0.4175, 0.6273, 0.7767], ["O", 0.738, 0.8503, 0.7776], ["Ga", 0.769, 0.6379, 0.2987], ["O", 0.3046, 0.6731, 0.8988], ["O", 0.8246, 0.0475, 0.8356], ["O", 0.3588, 0.2875, 0.9958], ["Ga", 0.68, 0.2838, 0.1162], ["O", 0.0125, 0.8725, 0.3779], ["O", 0.6421, 0.2479, 0.2653], ["Ga", 0.7592, 0.8123, 0.6104], ["B", 0.9925, 0.577, 0.1966], ["O", 0.2382, 0.4784, 0.406], ["O", 0.1118, 0.6353, 0.9581], ["O", 0.1028, 0.5395, 0.2173], ["Ga", 0.0649, 0.1031, 0.7497], ["O", 0.7867, 0.2165, 0.5325], ["O", 0.3518, 0.7741, 0.6834], ["O", 0.7312, 0.7023, 0.0108], ["O", 0.6353, 0.9215, 0.1401], ["O", 0.8119, 0.6099, 0.4505], ["Ga", 0.1057, 0.4767, 0.5035]]}, "run_times": ["r²SCAN and HSE06 on the channel's crystal in our DFT code (4 atoms): 11 s on 16 vCPUs (Intel Xeon).", "melt, quench and vibrations of the glass with PET-MAD, 6 runs (125 atoms): 2,130 to 3,550 s each on 4 vCPUs (AMD EPYC).", "r²SCAN relaxation of the glass in our DFT code, 6 runs (125 atoms): 171 to 814 s each on 16 vCPUs (AMD EPYC, Intel Xeon).", "levels of the glass in our DFT code, once with HSE06 and twice with dielectric-dependent PBE0, 6 runs (125 atoms): 427 to 790 s each on 16 vCPUs (AMD EPYC, Intel Xeon).", "melt and quench of the insulator on the channel with PET-MAD, 10 runs (307 atoms): 1,586 to 2,294 s each on 16 vCPUs (AMD EPYC).", "r²SCAN relaxation of the stack in our DFT code, 10 runs (397 atoms): 339 to 1,345 s each on 16 vCPUs (Intel Xeon)."]}